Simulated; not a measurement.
{"formula": "AgHfTeO6", "space_group": "C2/c", "property": "refractive index and optical absorption", "method": {"name": "r²SCAN by independent particles, moved to HSE06's gap, without excitons, local fields, phonons or spin–orbit coupling", "program": "dft", "known_error": "We have no test on magnets, and in our tests on 54 other crystals with direct gaps over 1.2 eV, it missed the refractive index measured below the gap by 3% on average."}, "notes": ["The onsets share the error of HSE06's gap. We have no test on such magnets, and in our tests on 44 magnetic insulators of 3d metals HSE06 missed the measured gap by 0.7 eV on average.", "The remaining notes are on the crystal's structure and ground state.", "r²SCAN can choose the wrong magnetic order, or give one to a crystal that really has none."], "caution": "Some of these results are doubtful; see the notes after them.", "structure": {"cell": {"a": 5.194, "b": 9.693, "c": 9.493, "beta": 91.56}, "sites": [["Ag", "4a", 0, 0, 0], ["Hf", "4e", 0, 0.3007, 0.25], ["Te", "4e", 0, 0.6265, 0.25], ["O", "8f", 0.1499, 0.4747, 0.3575], ["O", "8f", 0.1778, 0.239, 0.8601], ["O", "8f", 0.1976, 0.1435, 0.3668]], "relaxed_in": "r²SCAN", "starting_structure": "a calculated one from the Alexandria database"}, "values": {"refractive_index_at_long_wavelengths": 2.28, "electronic_permittivity": 5.18, "refractive_index_at_589_nm": 3.16, "refractive_index_at_589_nm_by_polarisation": {"along b": 2.38, "at 43° from c": 2.55, "at 44° from a": 4.23}, "birefringence_at_long_wavelengths": 0.355, "birefringence_at_589_nm": 1.85, "abbe_number": null, "onset_of_direct_absorption_at_1_per_μm_eV": 2.07, "onset_above_band_gap_eV": 0.13, "onset_of_direct_absorption_at_10_per_μm_eV": 2.21, "direct_absorption_at_589_nm_per_μm": 1.1, "efficiency_of_an_ideal_solar_cell_0.5_μm_thick_by_direct_absorption_percent": 18.6}, "ground_state": {"method": "r²SCAN", "program": "dft", "energy_above_hull_meV_per_atom": 80, "magnetic_order": "antiferromagnetic"}, "notes_on_the_results": {"notes": ["Every transition is moved up by 1.31 eV, which makes the least direct gap 2.02 eV, as in HSE06. The band gap in HSE06 is 1.94 eV, and without phonons nothing is absorbed between the two.", "The transition across r²SCAN's least direct gap is weak: its Kane energy 2|p|²/m is 0.01 eV, as a mean over polarisations. No transition at that point up to 3.0 eV higher has a mean Kane energy of 1 eV.", "Some polarisation reaches 1 per μm at 2.02 eV, and at 2.16 eV all of them do, a spread of 0.14 eV. The first polarisation lies along b and the last at 29° from c, 90° apart.", "Up to 9 eV, the mean ε₂, smoothed by 0.1 eV, has peaks of 8.5 at 2.3 eV, 3.1 at 3.0 eV and 2.0 at 6.1 eV.", "Light of 589 nm lies above the direct gap, so the index there is the real part of a complex one, which we haven't tested and which can change fast with the wavelength. The mean index doesn't rise from 656 nm to 486, where it is 2.69 and 2.12, so it has no Abbe number.", "Sunlight (AM1.5G) offers 16.0 mA/cm² above the band gap of 1.94 eV, of which a film 500 nm thick on a mirror, with no reflection at its front, absorbs 12.4 by direct transitions. With only the radiative loss of a perfect absorber with that gap, a film's efficiency would be 18.6%. That is as uncertain as the absorption near the edge.", "The shift exceeds the gap that it corrects, so the strength of the absorption near the edge is uncertain. Where that absorption is strong, the index is uncertain too, even at long wavelengths. In a magnet one shift for all transitions is crude, and those within an ion's own shell, which colour many such crystals, are missing. If p, d or f levels of Te form a band edge, spin–orbit coupling mixes them, which can brighten a weak or forbidden transition, though not one that parity forbids, and can shrink the spread between polarisations.", "The remaining notes are on the crystal's structure and ground state.", "The crystal's relaxation began in space group P-31c with 18 atoms in the primitive cell, and didn't keep that symmetry.", "Against the structure on which the magnetic orders were first compared, the lowest one's relaxation strains the crystal by up to 4.1% and shifts atoms by up to 0.48 Å.", "Without a U, the gap in r²SCAN of a compound with moments on an open d shell can be several times too narrow."]}, "run_times": {"this_property": ["HSE06 single point with band energies (36 atoms, 16 k-points, bands at 9 k-points, spin-polarised): 1.7 min on 32 vCPUs (AMD EPYC).", "r²SCAN single point with independent-particle optics (36 atoms, 384 k-points, 318 bands, k·p interpolation between the k-points, spin-polarised): 9.0 min on 16 vCPUs (AMD EPYC).", "r²SCAN single point with independent-particle optics (36 atoms, 384 k-points, 1 k-point for the optics, 66 empty bands, spin-polarised): 3.4 min on 16 vCPUs (AMD EPYC).", "Together these used 4.2 vCPU-hours."]}}